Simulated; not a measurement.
{"material": "amorphous Ti₀.₆Zr₀.₄O₁.₂₂N₀.₅₂ on 4H-SiC", "family": "amorphous insulators on GaN and silicon carbide", "design": {"channel": "4H-SiC", "host": "Ti", "guest": "Zr", "share": 0.4, "nitrogen": 0.3}, "what": "one cell of amorphous Ti₀.₆Zr₀.₄O₁.₂₂N₀.₅₂", "formula": "Ti23Zr15N20O46", "method": "Quenched from the melt with the learned potential PET-MAD, which also gave the vibrations, and relaxed with its cell in r²SCAN (our DFT code). The gap with vibrations is from one snapshot, so its difference from the gap at rest is noisy. A gap is at Γ. It passes over one filled level for every 20 anions, and up to as many empty ones that are spread over fewer than ten atoms. The optical permittivity is from r²SCAN in VASP.", "check_against_measurements": {"summary": "Barriers for holes were compared with 18 photoemission values from three groups, mostly of simple oxides on GaN. A change of insulator within one group's values was 0.63 eV off, against 1.03 eV for predicting no change, but among the metal oxides alone it was hardly better than predicting no change. Barriers for electrons failed the same check (1.6 eV off, no better than no change), and oxynitrides, the interface's own dipole and the other properties are unchecked.", "properties": {"barrier for holes": {"bar": "missed, with an error in a change of 0.63 eV, where 0.5 was allowed and predicting no change gives 1.03", "least_change_taken_as_resolved": "0.65 eV"}}, "failed": {"barrier for electrons": "an error in a change of 1.63 eV, against a bar of 0.50 and 1.60 for predicting no change"}}, "known_limit": "Against 12 measured cases on GaN and SiC, ten of this method's conduction edges were within about 0.8 eV, as often high as low. MgO's was about 3 eV too low, and that of an oxide of Al and Ti 1.5 eV too high. So a change in the barrier for electrons between insulators was no better than predicting none.", "caveats": ["By our own rule, a cell is partly crystallised if its cations' strongest Bragg peak is over half a perfect crystal's. Glassy ones have 0.15 to 0.4 of it, and some lie between.", "The hybrid's gaps of these glasses can miss those of real films by about 2 eV either way. Silica's is 9.9 eV against a measured 8.9 (Afanas'ev and Stesmans, 2000), and MgO's barriers on GaN are 2.3 eV for holes and 0.1 for electrons, against a measured 1.2 and 2.8 (Supardan and colleagues, 2019)."], "quench_ps": 13.8, "partly_crystallised": false, "density_g_cm3": 4.408, "optical_permittivity_zz": 6.193, "gap_ev": {"r2scan": 2.305, "hse06": 3.169, "dielectric_dependent_pbe0": 3.22, "dielectric_dependent_pbe0_with_vibrations": 3.232}, "cations": {"Ti": {"anions_around": 5.391, "median_bond_angstrom": 1.954}, "Zr": {"anions_around": 6.533, "median_bond_angstrom": 2.168}}, "largest_force_left_ev_angstrom": 0.048, "structure_from_learned_potential": {"lattice_angstrom": [[10.961, 0.0, 0.0], [0.0, 10.961, 0.0], [0.0, 0.0, 10.961]], "sites_fractional": [["O", 0.8129, 0.3834, 0.2811], ["Ti", 0.7972, 0.4219, 0.4489], ["Ti", 0.3779, 0.696, 0.3102], ["Ti", 0.6923, 0.6685, 0.2574], ["O", 0.6978, 0.7139, 0.0816], ["O", 0.0044, 0.2679, 0.2375], ["O", 0.3389, 0.7414, 0.9184], ["Ti", 0.8013, 0.9124, 0.3972], ["Ti", 0.3193, 0.1515, 0.3482], ["Zr", 0.0214, 0.1734, 0.3934], ["O", 0.3049, 0.7945, 0.193], ["N", 0.9207, 0.5239, 0.4932], ["Ti", 0.4371, 0.3194, 0.9025], ["Zr", 0.1664, 0.1774, 0.6529], ["O", 0.043, 0.3845, 0.0405], ["O", 0.5762, 0.8292, 0.8002], ["O", 0.9526, 0.5021, 0.7808], ["O", 0.8837, 0.6168, 0.9798], ["Ti", 0.7157, 0.5555, 0.0227], ["O", 0.8756, 0.8382, 0.9127], ["Zr", 0.2616, 0.1129, 0.9338], ["Ti", 0.2156, 0.7063, 0.5479], ["O", 0.8213, 0.7351, 0.3891], ["O", 0.3578, 0.9558, 0.8854], ["N", 0.2975, 0.2905, 0.017], ["Zr", 0.2383, 0.4457, 0.4003], ["O", 0.9454, 0.9612, 0.0979], ["Zr", 0.6029, 0.0092, 0.1996], ["O", 0.6697, 0.5565, 0.4048], ["Ti", 0.3648, 0.8645, 0.0489], ["N", 0.2797, 0.3039, 0.2646], ["O", 0.4518, 0.6273, 0.7017], ["Zr", 0.0073, 0.6541, 0.3441], ["N", 0.119, 0.3065, 0.5003], ["O", 0.9215, 0.009, 0.3658], ["N", 0.1047, 0.1242, 0.0367], ["N", 0.1695, 0.0833, 0.3045], ["Ti", 0.3761, 0.4852, 0.6659], ["O", 0.6713, 0.0253, 0.3881], ["O", 0.743, 0.3186, 0.8329], ["N", 0.1378, 0.0152, 0.7904], ["Zr", 0.9794, 0.0143, 0.9186], ["Zr", 0.9387, 0.3424, 0.8884], ["O", 0.8784, 0.1696, 0.935], ["O", 0.1428, 0.8693, 0.9904], ["N", 0.5204, 0.1681, 0.8894], ["Ti", 0.9393, 0.4444, 0.1793], ["O", 0.5393, 0.736, 0.285], ["O", 0.3377, 0.1583, 0.5292], ["Ti", 0.4215, 0.5947, 0.9053], ["O", 0.3147, 0.2094, 0.7703], ["N", 0.6019, 0.3076, 0.343], ["Zr", 0.7568, 0.8727, 0.7606], ["N", 0.3986, 0.5183, 0.2906], ["O", 0.6088, 0.1967, 0.5833], ["N", 0.4998, 0.3566, 0.7305], ["O", 0.3006, 0.0118, 0.0965], ["N", 0.4869, 0.0104, 0.6822], ["N", 0.5946, 0.5316, 0.9006], ["Ti", 0.1999, 0.8467, 0.8296], ["N", 0.6817, 0.1613, 0.1185], ["N", 0.0523, 0.2876, 0.7508], ["O", 0.375, 0.5404, 0.0534], ["O", 0.5253, 0.3419, 0.0708], ["O", 0.8353, 0.8738, 0.5715], ["Ti", 0.4551, 0.1783, 0.6564], ["Ti", 0.3819, 0.3969, 0.1416], ["Ti", 0.9329, 0.6691, 0.825], ["Zr", 0.4697, 0.8163, 0.6408], ["N", 0.7961, 0.691, 0.7341], ["O", 0.2067, 0.6398, 0.3793], ["Ti", 0.52, 0.4552, 0.3944], ["Zr", 0.8795, 0.7828, 0.0984], ["O", 0.5228, 0.9134, 0.0622], ["Ti", 0.5213, 0.9956, 0.8479], ["O", 0.0753, 0.0593, 0.5453], ["Ti", 0.6777, 0.1868, 0.4428], ["O", 0.7472, 0.8708, 0.2289], ["N", 0.4039, 0.4172, 0.5079], ["O", 0.2789, 0.8235, 0.6643], ["Ti", 0.6461, 0.4344, 0.7594], ["O", 0.3772, 0.747, 0.4756], ["O", 0.6208, 0.7813, 0.5496], ["Ti", 0.6998, 0.1721, 0.9429], ["N", 0.8758, 0.6056, 0.2086], ["O", 0.4536, 0.0729, 0.2853], ["O", 0.6386, 0.5181, 0.1757], ["O", 0.8971, 0.9987, 0.7468], ["O", 0.7982, 0.3965, 0.0528], ["O", 0.0667, 0.7752, 0.5014], ["Zr", 0.0457, 0.4386, 0.6259], ["O", 0.3313, 0.4707, 0.8366], ["O", 0.0343, 0.7921, 0.2221], ["O", 0.0742, 0.489, 0.2778], ["Ti", 0.6735, 0.3308, 0.1774], ["Zr", 0.7575, 0.6626, 0.5537], ["Ti", 0.1414, 0.2613, 0.1294], ["N", 0.0656, 0.766, 0.7606], ["N", 0.2055, 0.5398, 0.6025], ["O", 0.8343, 0.2499, 0.4751], ["Zr", 0.1231, 0.9557, 0.1658], ["O", 0.6976, 0.0142, 0.8872], ["O", 0.7097, 0.474, 0.6051], ["Zr", 0.0179, 0.9104, 0.6338]]}, "structure_after_r2scan": {"lattice_angstrom": [[10.981, -0.077, -0.21], [-0.077, 10.813, -0.044], [-0.21, -0.044, 11.062]], "sites_fractional": [["O", 0.8176, 0.3805, 0.2826], ["Ti", 0.7937, 0.4195, 0.4459], ["Ti", 0.38, 0.7039, 0.3119], ["Ti", 0.6886, 0.672, 0.2503], ["O", 0.6929, 0.71, 0.0764], ["O", 0.009, 0.2623, 0.2314], ["O", 0.3334, 0.7404, 0.9146], ["Ti", 0.8051, 0.913, 0.3913], ["Ti", 0.3222, 0.1533, 0.3497], ["Zr", 0.0273, 0.1724, 0.3889], ["O", 0.3017, 0.7978, 0.1927], ["N", 0.9173, 0.5265, 0.4943], ["Ti", 0.4482, 0.3242, 0.9056], ["Zr", 0.1684, 0.1779, 0.6537], ["O", 0.0395, 0.3902, 0.0406], ["O", 0.5727, 0.8248, 0.8135], ["O", 0.9581, 0.5045, 0.7761], ["O", 0.8734, 0.6058, 0.9748], ["Ti", 0.7131, 0.5465, 0.0229], ["O", 0.8735, 0.8324, 0.9114], ["Zr", 0.2612, 0.1149, 0.934], ["Ti", 0.2167, 0.7115, 0.5414], ["O", 0.818, 0.734, 0.3839], ["O", 0.3582, 0.9592, 0.887], ["N", 0.2969, 0.2959, 0.0154], ["Zr", 0.2391, 0.4509, 0.3977], ["O", 0.9487, 0.9607, 0.0942], ["Zr", 0.5985, 0.005, 0.202], ["O", 0.6666, 0.5616, 0.4015], ["Ti", 0.3578, 0.8642, 0.0473], ["N", 0.2788, 0.3064, 0.2635], ["O", 0.4526, 0.6251, 0.7044], ["Zr", 0.0048, 0.6573, 0.3429], ["N", 0.122, 0.3082, 0.5004], ["O", 0.9226, 0.0127, 0.3593], ["N", 0.1066, 0.1262, 0.033], ["N", 0.175, 0.0753, 0.31], ["Ti", 0.3725, 0.4846, 0.6645], ["O", 0.672, 0.0196, 0.3879], ["O", 0.7514, 0.3212, 0.8257], ["N", 0.1336, 0.0156, 0.7895], ["Zr", 0.9768, 0.0112, 0.9164], ["Zr", 0.945, 0.3448, 0.8798], ["O", 0.8834, 0.1713, 0.9352], ["O", 0.1475, 0.8675, 0.989], ["N", 0.5295, 0.1724, 0.8985], ["Ti", 0.9365, 0.4431, 0.1777], ["O", 0.5404, 0.7479, 0.2842], ["O", 0.3405, 0.1567, 0.5311], ["Ti", 0.4226, 0.5953, 0.9035], ["O", 0.3192, 0.2055, 0.7718], ["N", 0.6072, 0.3109, 0.3508], ["Zr", 0.7447, 0.8699, 0.7512], ["N", 0.3983, 0.5249, 0.2934], ["O", 0.6084, 0.1934, 0.5846], ["N", 0.4996, 0.3512, 0.7289], ["O", 0.302, 0.0156, 0.0966], ["N", 0.4952, 0.0084, 0.6938], ["N", 0.588, 0.5116, 0.9019], ["Ti", 0.1979, 0.8444, 0.829], ["N", 0.6825, 0.1565, 0.1255], ["N", 0.0559, 0.29, 0.7468], ["O", 0.3862, 0.5437, 0.0516], ["O", 0.5212, 0.3367, 0.0822], ["O", 0.8366, 0.8742, 0.5621], ["Ti", 0.4581, 0.1752, 0.6588], ["Ti", 0.3797, 0.3981, 0.1404], ["Ti", 0.929, 0.6701, 0.827], ["Zr", 0.466, 0.8184, 0.649], ["N", 0.7948, 0.689, 0.7309], ["O", 0.207, 0.6459, 0.3761], ["Ti", 0.5199, 0.4573, 0.3986], ["Zr", 0.8748, 0.7825, 0.0948], ["O", 0.5184, 0.9108, 0.0603], ["Ti", 0.5253, 0.9946, 0.8621], ["O", 0.0731, 0.0592, 0.5447], ["Ti", 0.6768, 0.1831, 0.4478], ["O", 0.7492, 0.8709, 0.2222], ["N", 0.4041, 0.42, 0.5081], ["O", 0.2757, 0.8228, 0.6662], ["Ti", 0.6473, 0.4306, 0.7532], ["O", 0.3806, 0.7564, 0.4769], ["O", 0.6265, 0.788, 0.5768], ["Ti", 0.7107, 0.1732, 0.9525], ["N", 0.8726, 0.6041, 0.2034], ["O", 0.4552, 0.0779, 0.2879], ["O", 0.6386, 0.5175, 0.1752], ["O", 0.889, 0.9953, 0.7458], ["O", 0.7875, 0.3833, 0.057], ["O", 0.0653, 0.7767, 0.5012], ["Zr", 0.0471, 0.4414, 0.6219], ["O", 0.3341, 0.4673, 0.8339], ["O", 0.0337, 0.7925, 0.2215], ["O", 0.0692, 0.4891, 0.2824], ["Ti", 0.6726, 0.3267, 0.1826], ["Zr", 0.7585, 0.6631, 0.5491], ["Ti", 0.1403, 0.2661, 0.1243], ["N", 0.0605, 0.7662, 0.7608], ["N", 0.2072, 0.5444, 0.5975], ["O", 0.8329, 0.2505, 0.4799], ["Zr", 0.1271, 0.9543, 0.1645], ["O", 0.7026, 0.0135, 0.8957], ["O", 0.7014, 0.474, 0.5982], ["Zr", 0.013, 0.9125, 0.6359]]}, "run_times": ["r²SCAN and HSE06 on the channel's crystal in our DFT code (8 atoms): 8 s on 16 vCPUs (Intel Xeon).", "melt, quench and vibrations of the glass with PET-MAD, 6 runs (104 atoms): 2,032 to 2,480 s each on 4 vCPUs (AMD EPYC).", "r²SCAN relaxation of the glass in our DFT code, 6 runs (104 atoms): 217 to 695 s each on 16 vCPUs (Intel Xeon).", "levels of the glass in our DFT code, once with HSE06 and twice with dielectric-dependent PBE0, 6 runs (104 atoms): 443 to 701 s each on 16 vCPUs (Intel Xeon).", "melt and quench of the insulator on the channel with PET-MAD, 10 runs (280 atoms): 1,261 to 2,161 s each on 16 vCPUs (AMD EPYC).", "r²SCAN relaxation of the stack in our DFT code, 10 runs (376 atoms): 255 to 685 s each on 16 vCPUs (Intel Xeon)."]}